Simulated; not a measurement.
{"formula": "TaCo2", "space_group": "Fd-3m", "property": "optical response and colour of a metal", "method": {"name": "r²SCAN", "program": "dft", "known_error": "In our tests on 21 metals, its reflectance near 633 nm missed the measured one by 4 percentage points in the median, but by 19 to 28 in copper, TiN and AuAl₂, and in an earlier test by 38 in VN."}, "notes": ["The spectrum is that of independent particles, without local fields or spin–orbit coupling. The free electrons' damping isn't calculated, but taken as 0.1 eV. The transitions between bands are smeared by 0.1 eV, and their lifetimes, which would smooth peaks and dips, are left out.", "A reflectance is a flat surface's at normal incidence, and the colour is that of its mirror reflection in daylight. They and ε are means over polarisations. The film is free-standing and has that mean ε, and the sunlight is AM1.5G. The sphere is far smaller than the wavelength, and a value for a range is a mean over photon energy. The dip is the lowest clear local minimum from 390 to 750 nm, and its place is only rough.", "These are the figures of the magnetic order that is given, and can change much with that order. The plasma energy and colour can be far off if the moments are false.", "The lowest plasmon is taken as the first energy at which ε₁ rises through zero with an ε₂ under 2, or under 5 if that zero is sharp. The strongest peak of energy loss can lie far higher. Over 8 eV ε₁ often grazes zero, so the plasmon can be many eV wide, and another zero could have counted. Its energy hasn't been tested against measurement.", "The remaining notes are on the crystal's structure and ground state.", "A real form can lie above another if it is made at high pressure or temperature. DFT can also misrank two forms, as r²SCAN puts rutile above anatase, and hcp Co above bcc.", "r²SCAN puts the magnetic metals Cr, Fe and Co too low in energy beside many of their compounds, so one that has been made can seem unstable, most of all where that element is among its competing phases.", "r²SCAN can give a metal moments that are too large, or that the real one lacks, and can choose the wrong order."], "caution": "The crystal's structure or ground state is in some doubt; see the notes after the results.", "structure": {"origin_choice": 2, "cell": {"a": 6.754}, "sites": [["Ta", "8a", 0.125, 0.125, 0.125], ["Co", "16d", 0.5, 0.5, 0.5]], "relaxed_in": "r²SCAN", "starting_structure": "a measured one from the Crystallography Open Database"}, "values": {"unscreened_plasma_energy_of_free_electrons_eV": 3.1, "lowest_plasmon_eV": 9.22, "interband_onset_eV": null, "reflectance_percent": {"450 nm": 57, "550 nm": 60, "633 nm": 61, "650 nm": 61}, "permittivity_at_633_nm": {"ε1": -2.6, "ε2": 28}, "dip_in_reflectance": {"wavelength_nm": 500, "reflectance_percent": 55}, "interband_ε2": {"0.5 eV": 118, "0.75 eV": 99, "1 eV": 58, "1.25 eV": 48, "1.5 eV": 35, "2 eV": 28, "3 eV": 20, "5 eV": 9.7}, "plasmonic_quality_−ε1/ε2_at_633_nm": 0.09, "colour_CIELAB": {"L*": 81, "a*": 2, "b*": 2, "C*": 3}, "sunlight_absorbed_by_an_opaque_piece_percent": 35, "daylight_through_a_10_nm_film_percent": 17, "absorption_of_a_small_sphere_in_water_um2_per_um3": {"400 to 700 nm": 11, "700 to 1350 nm": 3.7}, "mean_interband_ε2_from_800_to_2500_nm": 69}, "ground_state": {"method": "r²SCAN", "program": "dft", "energy_above_hull_meV_per_atom": 34, "magnetic_order": "ferromagnetic"}, "notes_on_the_results": {"notes": ["The mean ε₁ first rises through zero at 0.30 eV, but with an ε₂ of 150 that is too damped to count as a plasmon. The lowest zero that is sharp, or has little loss, is the plasmon at 9.22 eV.", "The mean ε₂ of the transitions between bands is already over 1 at 0.3 eV, the lowest energy that is looked at, so no onset is given. A clear window, in which it stays under 1 just above the plasmon, is looked for only where the plasmon lies under 5 eV.", "Between 0.5 and 5 eV, a small sphere of it in water absorbs with its most prominent peak at 4.72 eV, where its cross-section for each volume is 66 μm² per μm³ and ε is −3.1 + 7.6i. The sphere's plasmon needs ε₁ near −3.5 and a small ε₂.", "The remaining notes are on the crystal's structure and ground state.", "Another structure of this formula, one built by analogy in space group I4/mmm, lies 12 meV per atom below the crystal."]}, "run_times": {"this_property": ["r²SCAN single point with independent-particle optics (6 atoms, 11×11×11 k-mesh, 55 empty bands, spin-polarised): 5.6 min on 4 vCPUs (AMD EPYC)."]}}